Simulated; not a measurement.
{"formula": "Mn2ZnC", "space_group": "P6_3/mmc", "property": "orbital make-up of the electronic states", "method": {"name": "r²SCAN, with Löwdin's projections of the states", "program": "our DFT code", "known_error": "In our tests on 61 crystals, our DFT code and VASP agreed within 0.05 eV on a centre and 1 point on a share nine times in ten, but another choice of orbitals often changes a share by 10 to 60% of itself, and typically moves a centre by 0.1 eV, or by 0.3 for an early metal's d and 0.7 for a metal's p."}, "notes": ["Our DFT code projects the states on free atoms' orbitals, made orthogonal by Löwdin's method, and our own script averages over energy, so counts and shares are approximate.", "A shell's centre is the mean energy of the middle 80% of its filled states, over all its element's atoms, and its marks are the means around their 10% and 90% points. Its count includes its share of the bonds, so a formally empty shell has one too.", "In our tests against measurement (in arXiv:1505.05245 and arXiv:2007.11150), r²SCAN put the d states of Zn and Cd 1.6 to 3.2 eV too high.", "Energies are from the Fermi level, and states are counted down to −12 eV, or −17 for Zn 3d and C 2p. A shell may have gaps between its marks, so its centre is a mean and needn't be a level. Weight in a distant band can pull a mark far out, and the centre too.", "Densities of states are of both spins, and are converged to about 5%, except beside narrow peaks and in dips. Those at the Fermi level are averaged over about 0.1 eV, so beside a steep edge they take in its tail.", "The rest of the states lies in shells that aren't named, such as most elements' outer s, or in no orbital, as between the atoms. Most metals' empty p shells aren't projected on, so their neighbours' counts and shares take in part of that weight.", "The remaining notes are on the crystal's structure and ground state.", "r²SCAN can give a metal moments that are too large, or that the real one lacks, and can choose the wrong order."], "caution": "The crystal's structure or ground state is in some doubt; see the notes after the results.", "values": {"filled_shells": {"Mn 3d": {"electrons_per_atom": 5.7, "centre_eV": -2.74, "lower_mark_eV": -5.6, "upper_mark_eV": -0.8}, "Zn 3d": {"electrons_per_atom": 10.0, "centre_eV": -7.17, "lower_mark_eV": -7.5, "upper_mark_eV": -6.8}, "C 2p": {"electrons_per_atom": 3.5, "centre_eV": -5.12, "lower_mark_eV": -7.0, "upper_mark_eV": -2.7}}, "states_at_the_fermi_level_per_eV_per_atom": 0.35, "mean_states_per_eV_per_atom_in_ranges_from_the_fermi_level": {"−1.5 to 0 eV": 0.53, "−0.3 to 0 eV": 0.57, "0 to 0.3 eV": 0.21, "0 to 1.5 eV": 0.51}, "shares_at_the_fermi_level_percent": {"Mn 3d": 69, "C 2p": 6, "Zn 3d": 1, "the rest": 24}, "states_at_the_fermi_level_per_eV_per_atom_of_its_element": {"Mn 3d": 0.49, "Zn 3d": 0.011, "C 2p": 0.083}}, "structure": {"cell": {"a": 2.872, "c": 12.804}, "sites": [["Mn", "4f", "1/3", "2/3", 0.5842], ["Zn", "2c", "1/3", "2/3", 0.25], ["C", "2a", 0, 0, 0]], "relaxed_in": "r²SCAN", "starting_structure": "a calculated one, made by putting other elements into a structure from the Materials Project or the Crystallography Open Database and relaxing it with the learned potential PET-OMat"}, "ground_state": {"method": "r²SCAN", "program": "our DFT code", "energy_above_hull_meV_per_atom": 20, "magnetic_order": "antiferromagnetic", "kind_of_order_is_decided_in_this_method": false}, "notes_on_the_results": {"notes": ["Within 1.5 eV of the Fermi level the density of states, per eV and atom and averaged over about 0.1 eV, is highest (0.86) at the lower end of that range. Within 1.5 eV of the Fermi level it is lowest (0.19) at +0.15 eV.", "The remaining notes are on the crystal's structure and ground state.", "The magnetic order is undecided, since the lowest states are too close to rank with confidence."]}, "run_times": {"this_property": ["Our DFT code, r²SCAN single point with density of states (8 atoms, 588 k-points, 3,380-point k-mesh for the density of states, spin-polarised): 25 s on 16 vCPUs (AMD EPYC)."]}}